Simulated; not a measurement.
{"fragment": "Al(C2H5)2(dmap)", "formula": "AlC9H22NO", "abbreviations": {"dmap": "1-dimethylamino-2-propoxide, C5H12NO"}, "face": "η₂-CuAl(001)", "about": "Part of a network of reactions for the thermal atomic layer deposition of CuAl on itself. The slab was cut from the crystal at rev-vdW-DF2's lattice (a = 12.064, b = 4.085, c = 6.914 Å), and is 11.3 Å thick, with its lowest 70% of atoms held and Al and Cu outermost. That cell is monoclinic, with β = 124.9°. In rev-vdW-DF2 it had the lowest surface energy of 43 endings of 6 low-index faces that aren't polar, each in its smallest cell, at chemical potentials midway between those of the film's equilibria with its two neighbouring solids. In rev-vdW-DF2's tests of this slab with Cl, CO and an adatom, a finer k-mesh than the energies' moved an energy of adsorption by up to 0.02 eV (1.6%), a wider cell (where the site was the same) by 0.01 eV (1.1%), and more held layers by 0.05 eV (3.6%), where the percentages are of those energies' mean size. The film is taken to be this form of the crystal, though it may grow in another, or be amorphous.", "method": "Plane-wave PAW DFT. rev-vdW-DF2 made the structures and vibrations, from starts that learned potentials proposed, and r²SCAN+rVV10, optB88-vdW and RPBE are single points on those structures. optB88-vdW is close kin to rev-vdW-DF2, so their agreement shows little, and RPBE has no dispersion, so it binds large fragments too weakly. A star marks what is adsorbed. Each fragment is alone in its cell on a clean face, where a film that grows is crowded and rough. Energies are electronic, with no zero-point energy unless they say so. The slab is Al72Cu66, with its lowest 96 atoms held, in a cell of 1.48 nm² by 30 Å, with a dipole correction. Its k-mesh is 2×2 shifted for structures and 3×3 shifted for energies, which are extrapolated from a Gaussian smearing of 0.2 eV. Each energy had a search for lower electronic states. rev-vdW-DF2's also tested for a magnet, and the other methods have spin only where it found one. Free molecules and solids were relaxed in rev-vdW-DF2 too, in cells and meshes of their own, and each method has one cutoff for them and the slab. Atoms count as bonded within 1.22 times the sum of their covalent radii plus 0.1 Å, and hollows of different stacking aren't told apart. Wavenumbers are with the slab held still, so by the reduced mass the stretch of a bond to one of its atoms is too low, by up to about half where that atom is much the lighter.", "search": "The learned potential PET-MAD relaxed 112 starts, which were made by docking it at random sites. It then tried 96 changes to the lowest. Another learned potential relaxed 144 more starts. DFT relaxed 5 of the proposed structures. Its state came from none of those searches' starts, but from a second search or a saddle's descent.", "known_errors": ["Against 9 binding energies of H, O and small molecules on Ru, Rh and Ir, derived from measurements, the mean absolute error was 0.33 eV (29% of the mean size) in rev-vdW-DF2, 0.49 (43%) in r²SCAN+rVV10, 0.33 (29%) in optB88-vdW and 0.29 (25%) in RPBE. In rev-vdW-DF2, all of them were too strong. RPBE's error is mostly that of NH₃ and two alkanes, which it binds too weakly or not at all. In rev-vdW-DF2, 7 differences between them of over 0.2 eV (0.61 on average) were 25% off, and 100% had the right sign. So rev-vdW-DF2 missed our pass mark (0.2 eV and 25%, with differences under 50% off and 85% right in sign). Trends between faces are barely tested. No measured case had a halogen, a precursor or a large ligand, or was on Mo or a compound.", "In all 26 whole reactions that were checked against tabulated enthalpies (of metal halides, carbonyls and RuO₄), all four methods put the way from the gaseous precursor to the film too far uphill, by a mean 1.6 to 1.9 eV a molecule (47% to 57% of the mean size). Their spread doesn't show this error, and how it's shared among the steps is unknown.", "A random 75 early fragments were searched again, about three times as hard and from another seed. In rev-vdW-DF2 that found a state over 0.1 eV lower (3% of a mean formation energy) in 6 of them, by at most 0.8 eV. The larger ones among them had had about 50 to 65 starts on PET-MAD, where later ones have 112."], "first_starts_that_became_something_else_on_PET-MAD": {"Al(C2H5)(dmap)* + C2H5*": 17}, "adsorption_energy_eV": {"reaction": "Al(C2H5)2(dmap)(g) → Al(C2H5)2(dmap)*", "rev-vdW-DF2": -2.11, "r²SCAN+rVV10": -2.37, "optB88-vdW": -2.23, "RPBE": -0.29, "range": "2.08 eV, 119% of their mean size (0.26 eV without RPBE)", "signs": "agree"}, "formation_energy_eV": {"reaction": "Al(solid) + 9 CH4(g) + H2O(g) + NH3(g) → Al(C2H5)2(dmap)* + 9.5 H2(g)", "rev-vdW-DF2": 3.68, "r²SCAN+rVV10": 4.2, "optB88-vdW": 3.23, "RPBE": 7.49, "range": "4.26 eV, 92% of their mean size (0.97 eV without RPBE)", "signs": "agree"}, "desorption": {"about": "Whole, by detailed balance with an ideal gas, assuming that every collision sticks with no barrier, on 15 sites a nm². It may react sooner. The adsorbate's atoms vibrate harmonically on a rigid slab, with imaginary modes and those under 50 cm⁻¹ raised to that, which understates the entropy of what is loosely bound.", "°C": [200, 300, 400], "rev-vdW-DF2_zero_point_change_on_adsorbing_eV": 0.01, "free_energy_of_adsorption_at_10_Pa_eV": {"rev-vdW-DF2": [-0.6, -0.29, 0.01], "r²SCAN+rVV10": [-0.86, -0.55, -0.25], "optB88-vdW": [-0.72, -0.41, -0.11]}, "log10_rate_constant_per_s": {"rev-vdW-DF2": [-2.6, 1.1, 3.8], "r²SCAN+rVV10": [-5.4, -1.1, 1.8], "optB88-vdW": [-3.9, 0.1, 2.9], "range": [2.8, 2.2, 2.0]}, "unbound_at_this_structure_or_too_weakly_bound_for_a_rate_in": ["RPBE"]}, "in_rev-vdW-DF2": {"bonded": "Al to 2 Al and 1 Cu; C to 1 Al; O to 1 Al; N to 1 Al", "bonds_to_the_slab_Å": {"Al1–Cu(s)": [2.4], "Al1–Al(s)": [2.72, 2.91], "C9–Al(s)": [2.3], "O22–Al(s)": [1.91], "N26–Al(s)": [2.2]}, "own_bonds_Å": {"Al1–C2": 1.98, "C2–C5": 1.54, "Al1–C9": 2.14, "C9–C12": 1.54, "C16–C20": 1.52, "Al1–O22": 1.9, "C20–O22": 1.45, "C20–C23": 1.54, "C23–N26": 1.5, "N26–C27": 1.49, "N26–C31": 1.49}, "bader_charge_e": -0.49, "bader_charges_e": {"Al1": 2.17, "C2": -0.63, "C5": 0.03, "C9": -0.83, "C12": 0.02, "C16": 0.02, "C20": 0.46, "O22": -1.44, "C23": 0.27, "N26": -1.09, "C27": 0.28, "C31": 0.27}, "work_function_eV": {"clean": 4.1, "with_it": 3.17}, "d_band_centre_of_the_bonded_atoms_when_clean_eV": -3.42, "largest_move_of_a_slab_atom_Å": 0.4, "wavenumbers_cm-1": "44 57 66 70 75 103 107 121 139 151 156 162 177 191 213 219 233 237 249 260 283 285 298 310 327 388 408 423 448 451 489 547 558 592 621 819 847 861 895 907 909 929 945 977 979 984 997 1030 1073 1088 1112 1139 1163 1166 1167 1201 1212 1212 1269 1307 1333 1355 1356 1361 1368 1371 1384 1395 1410 1414 1420 1432 1437 1437 1441 1442 1445 1447 1448 1451 2814 2857 2888 2890 2901 2903 2904 2909 2910 2936 2941 2953 2955 2961 2965 2976 3003 3006 3008 3017 3033 3034", "poses_and_their_eV_above_it_on_the_structures_mesh": [["Al to 2 Al and 1 Cu; C to 1 Al; O to 1 Al; N to 1 Al", 0.0], ["Al to 2 Al and 1 Cu; C to 1 Al; O to 1 Al; N to 1 Al", 0.11], ["Al to 2 Al and 1 Cu; C to 1 Al; H to 1 Al; O to 1 Al", 0.45], ["O to 1 Al", 0.48]], "structure_Å": "Al1 0.00 0.00 2.08; C2 1.06 0.45 3.69; H3 0.50 0.18 4.61; H4 1.96 -0.18 3.70; C5 1.46 1.93 3.75; H6 0.58 2.60 3.73; H7 2.08 2.21 2.87; H8 2.05 2.18 4.65; C9 -0.70 -2.01 2.30; H10 -1.20 -2.73 1.60; H11 -1.61 -1.60 2.77; C12 0.13 -2.82 3.31; H13 1.02 -3.25 2.82; H14 0.48 -2.20 4.14; H15 -0.45 -3.65 3.73; C16 -2.51 0.76 4.12; H17 -2.30 -0.32 4.08; H18 -1.70 1.26 4.67; H19 -3.45 0.89 4.69; C20 -2.68 1.36 2.73; H21 -3.48 0.83 2.18; O22 -1.47 1.20 1.95; C23 -3.03 2.86 2.82; H24 -2.92 3.20 3.87; H25 -2.32 3.44 2.21; N26 -4.40 3.22 2.36; C27 -5.42 2.45 3.13; H28 -5.28 2.60 4.21; H29 -6.42 2.81 2.84; H30 -5.37 1.38 2.88; C31 -4.60 4.65 2.69; H32 -4.51 4.80 3.78; H33 -5.60 4.97 2.35; H34 -3.84 5.26 2.18; Cu(s) 0.87 0.46 -0.11; Al(s) -1.19 1.87 0.19; Al(s) 0.13 -1.91 0.15; Al(s) -4.74 2.90 0.21"}, "run_times": ["a search for a fragment's poses with the learned potential PET-MAD (172 atoms): 1,946 s on 16 vCPUs (AMD EPYC).", "relaxations with a learned potential, and not DFT (172 atoms): 50 s on one shared H100.", "rev-vdW-DF2 relaxation of a slab, 6 runs (138 to 172 atoms): 83 to 1,203 s each on 16 vCPUs (AMD EPYC, Intel Xeon).", "rev-vdW-DF2 single point on a slab, with a search for lower electronic states, 2 runs (138 atoms): 58 to 892 s each on 16 vCPUs (AMD EPYC, Intel Xeon).", "r²SCAN+rVV10 single point on a slab, with a search for lower electronic states, 2 runs (138 to 172 atoms): 311 to 430 s each on 16 vCPUs (AMD EPYC).", "optB88-vdW single point on a slab, with a search for lower electronic states, 2 runs (138 to 172 atoms): 195 to 238 s each on 16 vCPUs (Intel Xeon).", "RPBE single point on a slab, with a search for lower electronic states, 2 runs (138 to 172 atoms): 166 to 298 s each on 16 vCPUs (Intel Xeon).", "a run of the DFT code that needed more memory (172 atoms): 795 s on 16 vCPUs (AMD EPYC).", "rev-vdW-DF2 single point on a slab, with a search for lower electronic states (172 atoms): 363 s on 32 vCPUs (AMD EPYC).", "rev-vdW-DF2 force constants of an adsorbate by finite differences in the DFT code, 6 runs (172 atoms): 1,161 to 2,868 s each on 16 vCPUs (AMD EPYC, Intel Xeon)."]}